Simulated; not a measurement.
{"formula": "BaGe2P2", "space_group": "P4_2mc", "property": "point defect", "of": {"defect": "Se on P's site"}, "method": {"name": "DD-RSH-CAM supercell at one k-point, with the atoms held where r²SCAN left them after a search in PBEsol, and corrected for its size", "program": "VASP 6.6.1, with our DFT code for the band gap and the permittivities, and pydefect 0.10.1 for the correction", "known_error": "Seventeen donors' levels were 0.19 eV from measured ones on average, but the six deeper than 0.1 eV were 0.4 off and the worst 1.7."}, "notes": ["Charges from +3 to −1 were calculated, in a supercell of 60 atoms whose images lie 10.8 Å apart. There, at one mean-value k-point, away from Γ, VASP relaxed twelve defect structures with PBEsol, and then, with r²SCAN, the best at each charge that the defect held. A relaxation stops, often at its first step in the second functional, once it is predicted to gain under 4 meV more in the first or 8 meV in the second, and that gain is counted. One that runs out of steps may have up to 50 meV left. The size correction (after Kumagai and Oba) uses a static permittivity of 16.9 to 19.1 by axis.", "Only the nearest neighbours are listed, so longer bonds may be left out.", "A shallow level's depth isn't the hybrid's own, since the model takes its mass and permittivity from the study in r²SCAN."], "caution": "Some of these results are doubtful; see the notes after them.", "values": {"host_band_gap_eV": 1.23, "stable_charges": [1, 0], "transition_levels": [{"charges": "+1/0", "above_valence_band_eV": 1.21, "below_conduction_band_eV": 0.01, "kind": "shallow donor"}]}, "structure": {"cell": {"a": 7.66, "c": 8.54}, "sites": [["Ba", "2a", 0, 0, 0], ["Ba", "2c", 0, 0.5, 0.0287], ["Ge", "4e", 0.1666, 0.5, 0.6174], ["Ge", "4e", 0.3321, 0.5, 0.369], ["P", "8f", 0.2349, 0.2503, 0.7588]], "relaxed_in": "r²SCAN", "starting_structure": "a measured one from the Crystallography Open Database"}, "ground_state": {"method": "r²SCAN", "program": "our DFT code", "energy_above_hull_meV_per_atom": 0, "magnetic_order": "none"}, "notes_on_the_results": {"notes": ["VASP then ran DD-RSH-CAM on two of the defect's structures and on the perfect cell, with the atoms held. Those are the states that were stable in r²SCAN or might become so, and the hybrid hasn't tested any other charge. The valence-band top is the perfect cell's highest level, moved by r²SCAN's step from its k-point to the true top, and the gap of 1.2 eV is DD-RSH-CAM's by our DFT code. DD-RSH-CAM's share of exact exchange falls from 100% at short range to 9% at long range, which is the inverse of the crystal's electronic permittivity, and is half way between at 0.4 Å.", "As the Fermi level rises through the gap, the defect's charge goes from +1 to 0. (+1/0) is shallow: no deeper state of its electron was found, and a hydrogen-like model with a calculated band mass of 0.33 free-electron masses binds it by roughly 0.013 eV. No negative state was found to be stable in the gap.", "Counting from the valence-band top, the study from r²SCAN's energies, in HSE06's gap of 1.3 eV, has (+1/0) shallow, about 0.013 eV from the conduction-band bottom by a hydrogen-like model.", "At a charge of +1, it has 2 Ge at 2.47 Å, where P had 2 Ge at 2.32 Å.", "In DD-RSH-CAM some of the charge is in a band at a charge of 0, so that state is left out.", "At a charge of −1 the extra electrons spread widely from each of the search's usual starting structures that settled in PBEsol, whose conduction band lies too low. So three distorted starting structures were relaxed again at a k-point where that band lies 0.40 eV higher. The lowest structure that kept those electrons localised gave no such state back at the usual k-point, with its atoms held. A DX centre isn't ruled out.", "These further numbers aren't settled. A state at a charge of 0 isn't counted, since some of the charge is in a band. If it is counted, then by DD-RSH-CAM's own states, at +1 and 0, (+1/0) lies 0.18 eV below the conduction-band bottom. The energy of so spread an electron depends on the cell. At its one k-point, the perfect crystal's lowest empty level lies 0.10 eV above the conduction-band bottom, and the electron gains up to 0.15 eV by exchange with itself.", "The remaining notes are on the crystal's structure and ground state.", "At its size, the gap in r²SCAN is typically 20 to 40% too narrow, by our tests, and can be under half the real one."]}, "run_times": {"this_property": ["Our DFT code, r²SCAN DFPT permittivity and Born charges with their ground state (20 atoms, 48 k-points, 192-point k-mesh for the density and further k-points of its own for the field's response): 2.2 min on 16 vCPUs (AMD EPYC).", "Our DFT code, RPA@r²SCAN dielectric matrix at one q-point with its ground state (20 atoms, 1 k-point, 2,090 empty bands, 100 eV screening cutoff): 63 s on 16 vCPUs (Intel Xeon).", "Our DFT code, DD-RSH-CAM single point (20 atoms, 32 k-points): 99 s on 32 vCPUs (AMD EPYC).", "Our DFT code, DD-RSH-CAM's screened stand-in single point with band energies (20 atoms, 32 k-points, bands at 2 k-points): 2.1 min on 32 vCPUs (AMD EPYC).", "Our DFT code, r²SCAN single point (20 atoms, 3×3×3 k-mesh): 14 s on 4 vCPUs (AMD EPYC).", "Our DFT code, HSE06 single point with band energies (20 atoms, 32 k-points, bands at 2 k-points): 2.1 min on 32 vCPUs (AMD EPYC).", "Our DFT code, r²SCAN single point with band energies (20 atoms, 54 k-points, bands at 4 k-points): 35 s on 4 vCPUs (AMD EPYC).", "Our DFT code, r²SCAN DFPT Γ-point phonons, permittivity and Born charges with their ground state (20 atoms, 48 k-points, 192-point k-mesh for the density and further k-points of its own for the field's response): 12 min on 4 vCPUs (Intel Xeon 6975P-C).", "pydefect, finite-size charge corrections, 13 runs: 2 to 3 s each on 4 vCPUs (Intel Xeon), summing to 33 s.", "Its runs, timed or not, include those on the perfect crystal, and the semilocal search for the defect's structures."]}}